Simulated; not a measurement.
{"material": "β-Al₀.₇₅In₀.₂₅GaO₃/β-Al₀.₇₅Ga₁.₂₅O₃ on β-Al₀.₇₅In₀.₂₅GaO₃(−201)", "family": "junctions of β-Ga₂O₃'s alloys", "design": {"substrate": "beta-Al0.75In0.25GaO3", "face": "-201", "first": "beta-Al0.75In0.25GaO3", "second": "beta-Al0.75Ga1.25O3"}, "junction": "β-Al₀.₇₅In₀.₂₅GaO₃/β-Al₀.₇₅Ga₁.₂₅O₃ on β-Al₀.₇₅In₀.₂₅GaO₃(−201)", "structure": "β-gallia", "substrate": "β-Al₀.₇₅In₀.₂₅GaO₃", "face": "(−201)", "method": {"program": "dft", "version": "0.2.0 for most permittivities and relaxations of superlattices", "settings": "PAW at 520 eV. Each layer is relaxed in r²SCAN as a strained bulk crystal. Its band edges are those of a dielectric-dependent hybrid, which is PBE0 with its share of exact exchange set once to the inverse of the layer's electronic permittivity in r²SCAN. r²SCAN adds the shifts from a finer k-mesh and from spin–orbit coupling. The potentials at the atoms of an r²SCAN superlattice line up the two layers, whose middles are held while the interfaces relax, and the barriers are the mean of its two interfaces'."}, "check_against_measurements": {"summary": "The barrier for electrons was compared with 10 measured junctions of β-(Al,Ga)₂O₃ on β-Ga₂O₃ (Bhuiyan et al., 2020, 2021 and 2023; Wakabayashi et al., 2018), each a valence offset from photoemission plus measured gaps, with up to 52% Al, which was rounded to eighths. Its mean error was 0.07 eV in a value and 0.12 eV in a change between two junctions, but nine of the ten come from one laboratory and are uncertain by 0.15 to 0.2 eV, and four are on (100), which isn't offered here since its calculated value depends by up to 0.2 eV on where the alloy's cell is cut. The barrier for holes, on which the type of alignment rests, failed its check, and the face's effect, alloys with In or more Al, other substrates and the gaps are unchecked.", "properties": {"barrier for electrons": {"bar": "met", "least_change_taken_as_resolved": "0.2 eV"}}, "failed": {"barrier for holes": "an error in a change of 0.133 eV, against a bar of 0.06 and 0.125 for predicting no change"}}, "warnings": "An alloy is one small ordered cell, the interfaces are undoped, and the atoms don't vibrate. Whether a layer could be grown, or would relax its strain, separate or take another structure, is untested.", "definitions": "The barrier for electrons is the second layer's conduction edge less the first's, and that for holes is the first's valence edge less the second's. Of the four methods, the last is the result, and the only one that the check against measurements speaks of. The substrate only sets the lattice in the plane. Strain is positive under tension, against a lattice that in an alloy is interpolated linearly between calculated ones.", "barriers_from_the_first_layer_into_the_second_eV": {"r²SCAN": {"electrons": 0.01, "holes": 0.137}, "HSE06": {"electrons": 0.025, "holes": 0.142}, "dielectric-dependent hybrid": {"electrons": 0.036, "holes": 0.157}, "that hybrid with spin–orbit coupling": {"electrons": 0.036, "holes": 0.157}}, "calculated_alignment": "between straddling and staggered, as one barrier is under 0.1 eV", "layers": [{"material": "β-Al₀.₇₅In₀.₂₅GaO₃", "is_an_ordered_model_of_an_alloy": true, "strains_along_the_cell_vectors_in_the_plane_percent": [0.0, 0.0], "principal_strains_in_the_plane_percent": [0.0, 0.0], "strain_along_the_growth_percent": -0.06, "mean_bonds_A": {"In–O": 2.133, "Al–O": 1.951, "Ga–O in tetrahedra": 1.847}, "electronic_permittivity_r2scan": 3.5, "share_of_exact_exchange": 0.286, "orbitals_of_the_edges_r2scan": {"valence": {"O 2p": 0.982, "Ga 3d": 0.009}, "conduction": {"O 2s": 0.293, "O 2p": 0.071, "In 5s": 0.153, "Al 3s": 0.124, "Ga 4s": 0.343, "Ga 4p": 0.009}}, "gap_eV": {"r²SCAN": 3.311, "HSE06": 4.417, "dielectric-dependent hybrid": 5.515, "that hybrid with spin–orbit coupling": 5.516}, "structure_before_relaxing_A": {"symbols": ["O", "O", "O", "O", "O", "O", "O", "O", "O", "O", "O", "O", "In", "Al", "Al", "Al", "Ga", "Ga", "Ga", "Ga"], "cell": [[14.788229, 0.0, 0.0], [0.0, 3.037, 0.0], [3.419684, 0.0, 4.672244]], "positions": [[3.300435, 0.0, 1.013877], [10.694549, 1.5185, 1.013877], [13.100501, 0.0, 1.027894], [5.706387, 1.5185, 1.027894], [8.241178, 0.0, 1.238145], [15.635292, 1.5185, 1.238145], [9.966735, 0.0, 3.434099], [2.572621, 1.5185, 3.434099], [5.107411, 0.0, 3.64435], [12.501526, 1.5185, 3.64435], [14.907478, 0.0, 3.658367], [7.513363, 1.5185, 3.658367], [5.048516, 0.0, 0.028033], [12.44263, 1.5185, 0.028033], [13.159397, 0.0, 4.64421], [5.765283, 1.5185, 4.64421], [14.773866, 0.0, 1.798814], [7.379752, 1.5185, 1.798814], [3.434046, 0.0, 2.87343], [10.828161, 1.5185, 2.87343]]}, "structure_after_relaxing_A": {"symbols": ["O", "O", "O", "O", "O", "O", "O", "O", "O", "O", "O", "O", "In", "Al", "Al", "Al", "Ga", "Ga", "Ga", "Ga"], "cell": [[14.788229, 0.0, 0.0], [0.0, 3.037, 0.0], [3.470592, 0.0, 4.669305]], "positions": [[3.120113, -0.0, 1.0364], [10.77927, 1.5185, 0.949339], [13.062715, -0.0, 0.984186], [5.805544, 1.5185, 1.174814], [8.40767, 0.0, 1.210536], [15.584325, 1.5185, 1.221239], [10.200844, 0.0, 3.359418], [2.509396, 1.5185, 3.480255], [5.006859, -0.0, 3.743694], [12.660986, 1.5185, 3.703112], [14.948904, 0.0, 3.670967], [7.370764, 1.5185, 3.616046], [5.046527, -0.0, -0.012479], [12.424362, 1.5185, -0.011737], [13.307947, 0.0, 4.655181], [5.671722, 1.5185, 4.663517], [14.726013, -0.0, 1.797608], [7.513201, 1.5185, 1.759095], [3.371209, -0.0, 2.895723], [11.069838, 1.5185, 2.796134]]}}, {"material": "β-Al₀.₇₅Ga₁.₂₅O₃", "is_an_ordered_model_of_an_alloy": true, "strains_along_the_cell_vectors_in_the_plane_percent": [1.77, 1.54], "principal_strains_in_the_plane_percent": [1.54, 1.77], "strain_along_the_growth_percent": -1.24, "mean_bonds_A": {"Al–O": 1.954, "Ga–O": 2.005, "Ga–O in tetrahedra": 1.852}, "electronic_permittivity_r2scan": 3.48, "share_of_exact_exchange": 0.288, "orbitals_of_the_edges_r2scan": {"valence": {"O 2p": 0.984, "Ga 3d": 0.01}, "conduction": {"O 2s": 0.305, "O 2p": 0.051, "Al 3s": 0.138, "Ga 4s": 0.497, "Ga 4p": 0.007}}, "gap_eV": {"r²SCAN": 3.458, "HSE06": 4.584, "dielectric-dependent hybrid": 5.709, "that hybrid with spin–orbit coupling": 5.709}, "structure_before_relaxing_A": {"symbols": ["O", "O", "O", "O", "O", "O", "O", "O", "O", "O", "O", "O", "Al", "Al", "Al", "Ga", "Ga", "Ga", "Ga", "Ga"], "cell": [[14.788229, 0.0, 0.0], [0.0, 3.037, 0.0], [3.352097, 0.0, 4.587529]], "positions": [[3.285769, 0.0, 0.995494], [10.679883, 1.5185, 0.995494], [13.085632, 0.0, 1.009256], [5.691518, 1.5185, 1.009256], [8.223267, 0.0, 1.215695], [15.617381, 1.5185, 1.215695], [9.917059, 0.0, 3.371834], [2.522944, 1.5185, 3.371834], [5.054693, 0.0, 3.578273], [12.448808, 1.5185, 3.578273], [14.854557, 0.0, 3.592035], [7.460443, 1.5185, 3.592035], [5.04811, 0.0, 0.027525], [12.442225, 1.5185, 0.027525], [13.092215, 0.0, 4.560004], [5.698101, 1.5185, 4.560004], [14.747845, 0.0, 1.766199], [7.353731, 1.5185, 1.766199], [3.39248, 0.0, 2.82133], [10.786595, 1.5185, 2.82133]]}, "structure_after_relaxing_A": {"symbols": ["O", "O", "O", "O", "O", "O", "O", "O", "O", "O", "O", "O", "Al", "Al", "Al", "Ga", "Ga", "Ga", "Ga", "Ga"], "cell": [[14.788229, 0.0, 0.0], [0.0, 3.037, 0.0], [3.448428, 0.0, 4.575543]], "positions": [[3.378568, 0.0, 0.98902], [10.72289, 1.5185, 0.97697], [13.071056, 0.0, 0.95161], [5.747486, 1.5185, 0.943773], [8.314244, 0.0, 1.165546], [15.626305, 1.5185, 1.20295], [9.96939, 0.0, 3.401766], [2.515808, 1.5185, 3.406837], [5.108008, 0.0, 3.570193], [12.538925, 1.5185, 3.620805], [14.886334, 0.0, 3.612711], [7.577616, 1.5185, 3.585928], [5.069191, 0.0, 0.014549], [12.396616, 1.5185, 0.017872], [13.209132, 0.0, 4.565986], [5.811574, 1.5185, 4.55812], [14.730579, 0.0, 1.745739], [7.418535, 1.5185, 1.718047], [3.411834, 0.0, 2.857453], [10.862478, 1.5185, 2.849551]]}}], "superlattice": {"thicknesses_A": {"β-Al₀.₇₅Ga₁.₂₅O₃": 13.7, "β-Al₀.₇₅In₀.₂₅GaO₃": 14.0}, "atoms_held": [1, 4, 7, 10, 13, 16, 19, 22, 25, 28, 31, 34, 37, 40, 43, 46, 49, 52, 55, 58, 61, 64, 67, 70, 73, 76, 79, 82, 85, 88, 91, 94, 97, 100, 103, 106, 109, 112, 115, 118], "structure_before_relaxing_A": {"symbols": ["O", "O", "O", "O", "O", "O", "O", "O", "O", "O", "O", "O", "O", "O", "O", "O", "O", "O", "O", "O", "O", "O", "O", "O", "O", "O", "O", "O", "O", "O", "O", "O", "O", "O", "O", "O", "Al", "Al", "Al", "Al", "Al", "Al", "Al", "Al", "Al", "Ga", "Ga", "Ga", "Ga", "Ga", "Ga", "Ga", "Ga", "Ga", "Ga", "Ga", "Ga", "Ga", "Ga", "Ga", "O", "O", "O", "O", "O", "O", "O", "O", "O", "O", "O", "O", "O", "O", "O", "O", "O", "O", "O", "O", "O", "O", "O", "O", "O", "O", "O", "O", "O", "O", "O", "O", "O", "O", "O", "O", "In", "In", "In", "Al", "Al", "Al", "Al", "Al", "Al", "Al", "Al", "Al", "Ga", "Ga", "Ga", "Ga", "Ga", "Ga", "Ga", "Ga", "Ga", "Ga", "Ga", "Ga"], "cell": [[14.788229, 0.0, 0.0], [0.0, 3.037, 0.0], [5.968831, 0.0, 27.734544]], "positions": [[3.378568, 0.0, 0.98902], [6.826996, 0.0, 5.564563], [10.275424, 0.0, 10.140106], [10.72289, 1.5185, 0.97697], [14.171318, 1.5185, 5.552513], [2.831517, 1.5185, 10.128056], [13.071056, 0.0, 0.95161], [1.731255, 0.0, 5.527153], [5.179683, 0.0, 10.102696], [5.747486, 1.5185, 0.943773], [9.195914, 1.5185, 5.519316], [12.644342, 1.5185, 10.094859], [8.314244, 0.0, 1.165546], [11.762672, 0.0, 5.741089], [15.2111, 0.0, 10.316632], [0.838076, 1.5185, 1.20295], [4.286504, 1.5185, 5.778493], [7.734932, 1.5185, 10.354036], [9.96939, 0.0, 3.401766], [13.417818, 0.0, 7.977309], [16.866246, 0.0, 12.552852], [2.515808, 1.5185, 3.406837], [5.964236, 1.5185, 7.98238], [9.412664, 1.5185, 12.557923], [5.108008, 0.0, 3.570193], [8.556436, 0.0, 8.145736], [12.004864, 0.0, 12.721279], [12.538925, 1.5185, 3.620805], [15.987353, 1.5185, 8.196348], [4.647552, 1.5185, 12.771891], [14.886334, 0.0, 3.612711], [3.546533, 0.0, 8.188254], [6.994961, 0.0, 12.763797], [7.577616, 1.5185, 3.585928], [11.026044, 1.5185, 8.161471], [14.474472, 1.5185, 12.737014], [5.069191, 0.0, 0.014549], [8.517619, 0.0, 4.590092], [11.966047, 0.0, 9.165635], [12.396616, 1.5185, 0.017872], [1.056815, 1.5185, 4.593415], [4.505243, 1.5185, 9.168958], [13.209132, 0.0, 4.565986], [16.65756, 0.0, 9.141529], [5.317759, 0.0, 13.717072], [5.811574, 1.5185, 4.55812], [9.260002, 1.5185, 9.133663], [12.70843, 1.5185, 13.709206], [14.730579, 0.0, 1.745739], [3.390778, 0.0, 6.321282], [6.839206, 0.0, 10.896825], [7.418535, 1.5185, 1.718047], [10.866963, 1.5185, 6.29359], [14.315391, 1.5185, 10.869133], [3.411834, 0.0, 2.857453], [6.860262, 0.0, 7.432996], [10.30869, 0.0, 12.008539], [10.862478, 1.5185, 2.849551], [14.310906, 1.5185, 7.425094], [2.971105, 1.5185, 12.000637], [13.465397, 0.0, 14.763029], [16.935989, 0.0, 19.432334], [5.618352, 0.0, 24.101639], [6.336325, 1.5185, 14.675968], [9.806917, 1.5185, 19.345273], [13.277509, 1.5185, 24.014578], [8.61977, 0.0, 14.710815], [12.090362, 0.0, 19.38012], [15.560954, 0.0, 24.049425], [16.150828, 1.5185, 14.901443], [4.833191, 1.5185, 19.570748], [8.303783, 1.5185, 24.240053], [3.964725, 0.0, 14.937165], [7.435317, 0.0, 19.60647], [10.905909, 0.0, 24.275775], [11.14138, 1.5185, 14.947868], [14.611972, 1.5185, 19.617173], [18.082564, 1.5185, 24.286478], [5.757899, 0.0, 17.086047], [9.228491, 0.0, 21.755352], [12.699083, 0.0, 26.424657], [12.85468, 1.5185, 17.206884], [16.325272, 1.5185, 21.876189], [19.795864, 1.5185, 26.545494], [15.352143, 0.0, 17.470323], [18.822735, 0.0, 22.139628], [7.505098, 0.0, 26.808933], [8.218041, 1.5185, 17.429741], [11.688633, 1.5185, 22.099046], [15.159225, 1.5185, 26.768351], [10.505959, 0.0, 17.397596], [13.976551, 0.0, 22.066901], [17.447143, 0.0, 26.736206], [17.716048, 1.5185, 17.342675], [6.398411, 1.5185, 22.01198], [9.869003, 1.5185, 26.681285], [15.391811, 0.0, 13.71415], [4.074174, 0.0, 18.383455], [7.544766, 0.0, 23.05276], [7.981417, 1.5185, 13.714892], [11.452009, 1.5185, 18.384197], [14.922601, 1.5185, 23.053502], [8.865002, 0.0, 18.38181], [12.335594, 0.0, 23.051115], [15.806186, 0.0, 27.72042], [16.017006, 1.5185, 18.390146], [19.487598, 1.5185, 23.059451], [8.169961, 1.5185, 27.728756], [10.283068, 0.0, 15.524237], [13.75366, 0.0, 20.193542], [17.224252, 0.0, 24.862847], [17.858485, 1.5185, 15.485724], [6.540848, 1.5185, 20.155029], [10.01144, 1.5185, 24.824334], [13.716493, 0.0, 16.622352], [17.187085, 0.0, 21.291657], [5.869448, 0.0, 25.960962], [6.626893, 1.5185, 16.522763], [10.097485, 1.5185, 21.192068], [13.568077, 1.5185, 25.861373]]}, "structure_after_relaxing_A": {"symbols": ["O", "O", "O", "O", "O", "O", "O", "O", "O", "O", "O", "O", "O", "O", "O", "O", "O", "O", "O", "O", "O", "O", "O", "O", "O", "O", "O", "O", "O", "O", "O", "O", "O", "O", "O", "O", "Al", "Al", "Al", "Al", "Al", "Al", "Al", "Al", "Al", "Ga", "Ga", "Ga", "Ga", "Ga", "Ga", "Ga", "Ga", "Ga", "Ga", "Ga", "Ga", "Ga", "Ga", "Ga", "O", "O", "O", "O", "O", "O", "O", "O", "O", "O", "O", "O", "O", "O", "O", "O", "O", "O", "O", "O", "O", "O", "O", "O", "O", "O", "O", "O", "O", "O", "O", "O", "O", "O", "O", "O", "In", "In", "In", "Al", "Al", "Al", "Al", "Al", "Al", "Al", "Al", "Al", "Ga", "Ga", "Ga", "Ga", "Ga", "Ga", "Ga", "Ga", "Ga", "Ga", "Ga", "Ga"], "cell": [[14.788229, 0.0, 0.0], [0.0, 3.037, 0.0], [5.968831, 0.0, 27.734544]], "positions": [[3.316992, 0.0, 0.937119], [6.826996, 0.0, 5.564563], [10.260825, 0.0, 10.132766], [10.714449, 1.5185, 0.954789], [14.171318, 1.5185, 5.552513], [2.844572, 1.5185, 10.082981], [13.079686, 0.0, 0.93747], [1.731255, 0.0, 5.527153], [5.163809, -0.0, 10.118802], [5.726962, 1.5185, 0.927789], [9.195914, 1.5185, 5.519316], [12.612268, 1.5185, 10.07055], [8.300572, 0.0, 1.143674], [11.762672, 0.0, 5.741089], [15.218378, -0.0, 10.334003], [0.887653, 1.5185, 1.163994], [4.286504, 1.5185, 5.778493], [7.72349, 1.5185, 10.344603], [9.96281, 0.0, 3.391983], [13.417818, 0.0, 7.977309], [17.104065, 0.0, 12.46936], [2.516173, 1.5185, 3.401506], [5.964236, 1.5185, 7.98238], [9.396787, 1.5185, 12.551607], [5.08863, 0.0, 3.553242], [8.556436, 0.0, 8.145736], [11.923008, -0.0, 12.764504], [12.524723, 1.5185, 3.619171], [15.987353, 1.5185, 8.196348], [4.771519, 1.5185, 12.793404], [14.884664, 0.0, 3.591563], [3.546533, 0.0, 8.188254], [7.051693, 0.0, 12.763884], [7.568312, 1.5185, 3.575729], [11.026044, 1.5185, 8.161471], [14.285929, 1.5185, 12.663847], [5.034869, -0.0, 0.002512], [8.517619, 0.0, 4.590092], [11.9452, 0.0, 9.141985], [12.394577, 1.5185, -0.00492], [1.056815, 1.5185, 4.593415], [4.502342, 1.5185, 9.136307], [13.20536, 0.0, 4.544734], [16.65756, 0.0, 9.141529], [5.404676, 0.0, 13.750002], [5.799511, 1.5185, 4.536179], [9.260002, 1.5185, 9.133663], [12.577028, 1.5185, 13.772304], [14.763532, 0.0, 1.702866], [3.390778, 0.0, 6.321282], [6.836646, -0.0, 10.903218], [7.405671, 1.5185, 1.700079], [10.866963, 1.5185, 6.29359], [14.277764, 1.5185, 10.809654], [3.3914, 0.0, 2.811016], [6.860262, 0.0, 7.432996], [10.275103, -0.0, 11.997326], [10.854367, 1.5185, 2.828227], [14.310906, 1.5185, 7.425094], [3.168712, 1.5185, 11.914941], [13.516637, -0.0, 14.817858], [16.935989, 0.0, 19.432334], [5.632903, -0.0, 24.109312], [6.343183, 1.5185, 14.702263], [9.806917, 1.5185, 19.345273], [13.264371, 1.5185, 24.062223], [8.611164, -0.0, 14.725785], [12.090362, 0.0, 19.38012], [15.577527, 0.0, 24.031742], [16.156464, 1.5185, 14.912604], [4.833191, 1.5185, 19.570748], [8.340904, 1.5185, 24.266515], [3.973919, -0.0, 14.962651], [7.435317, 0.0, 19.60647], [10.902729, 0.0, 24.256287], [11.090813, 1.5185, 14.993107], [14.611972, 1.5185, 19.617173], [18.093745, 1.5185, 24.296541], [5.767335, -0.0, 17.102738], [9.228491, 0.0, 21.755352], [12.462742, -0.0, 26.517115], [12.855557, 1.5185, 17.216234], [16.325272, 1.5185, 21.876189], [19.808739, 1.5185, 26.552971], [15.371685, -0.0, 17.486535], [18.822735, 0.0, 22.139628], [7.586048, 0.0, 26.768018], [8.235559, 1.5185, 17.4287], [11.688633, 1.5185, 22.099046], [15.037248, 1.5185, 26.749864], [10.509567, -0.0, 17.420789], [13.976551, 0.0, 22.066901], [17.389804, -0.0, 26.738745], [17.720065, 1.5185, 17.351243], [6.398411, 1.5185, 22.01198], [10.04671, 1.5185, 26.747608], [15.407985, 0.0, 13.717166], [4.074174, 0.0, 18.383455], [7.563124, -0.0, 23.07844], [7.984111, 1.5185, 13.739871], [11.452009, 1.5185, 18.384197], [14.926994, 1.5185, 23.083922], [8.869532, -0.0, 18.403961], [12.335594, 0.0, 23.051115], [15.717729, -0.0, 27.692823], [16.030285, 1.5185, 18.410987], [19.487598, 1.5185, 23.059451], [8.296301, 1.5185, 27.665737], [10.247381, -0.0, 15.571818], [13.75366, 0.0, 20.193542], [17.224885, 0.0, 24.858794], [17.859278, 1.5185, 15.498783], [6.540848, 1.5185, 20.155029], [10.054555, 1.5185, 24.875172], [13.736107, -0.0, 16.671642], [17.187085, 0.0, 21.291657], [5.898771, 0.0, 25.972998], [6.633752, 1.5185, 16.546933], [10.097485, 1.5185, 21.192068], [13.372487, 1.5185, 25.948937]]}}, "run_times": ["r²SCAN relaxation of a strained layer in the DFT code, 2 runs (20 atoms): 34 to 110 s each on 16 vCPUs (AMD EPYC, Intel Xeon).", "r²SCAN bands and permittivity of a strained layer in the DFT code, 2 runs (20 atoms): 45 to 107 s each on 16 vCPUs (AMD EPYC, Intel Xeon).", "r²SCAN, HSE06, dielectric-dependent hybrid and spin–orbit levels of a strained layer in the DFT code, 2 runs (20 atoms): 71 to 83 s each on 16 vCPUs (AMD EPYC).", "r²SCAN relaxation of the superlattice (120 atoms): 65 s on 16 vCPUs (AMD EPYC)."]}